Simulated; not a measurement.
{"formula": "BaCu2Al2", "space_group": "I4/mmm", "property": "optical response and colour of a metal", "method": {"name": "r²SCAN", "program": "dft", "known_error": "In our tests on 21 metals, its reflectance near 633 nm missed the measured one by 4 percentage points in the median, but by 19 to 28 in copper, TiN and AuAl₂, and in an earlier test by 38 in VN."}, "notes": ["The spectrum is that of independent particles, without local fields or spin–orbit coupling. The free electrons' damping isn't calculated, but taken as 0.1 eV. The transitions between bands are smeared by 0.1 eV, and their lifetimes, which would smooth peaks and dips, are left out.", "A reflectance is a flat surface's at normal incidence, and the colour is that of its mirror reflection in daylight. They and ε are means over polarisations. The film is free-standing and has that mean ε, and the sunlight is AM1.5G. The sphere is far smaller than the wavelength, and a value for a range is a mean over photon energy. The dip is the lowest clear local minimum from 390 to 750 nm, and its place is only rough.", "r²SCAN puts the filled d bands of Cu too high, so any transitions from them begin too low, in a true metal by some tenths of an eV.", "The lowest plasmon is taken as the first energy at which ε₁ rises through zero with an ε₂ under 2, or under 5 if that zero is sharp. The strongest peak of energy loss can lie far higher. Over 8 eV ε₁ often grazes zero, so the plasmon can be many eV wide, and another zero could have counted. Its energy hasn't been tested against measurement."], "values": {"unscreened_plasma_energy_of_free_electrons_eV": 5.18, "least_unscreened_plasma_energy_over_polarisations_eV": 3.67, "polarisation_of_plasmon_and_onset": "across c", "lowest_plasmon_eV": 11.06, "interband_onset_eV": null, "reflectance_percent": {"450 nm": 61, "550 nm": 57, "633 nm": 63, "650 nm": 62}, "permittivity_at_633_nm": {"ε1": -6.8, "ε2": 20}, "dip_in_reflectance": {"wavelength_nm": 530, "reflectance_percent": 56}, "interband_ε2": {"0.5 eV": 19, "0.75 eV": 23, "1 eV": 36, "1.25 eV": 23, "1.5 eV": 20, "2 eV": 19, "3 eV": 8.7, "5 eV": 4.8}, "plasmonic_quality_−ε1/ε2_at_633_nm": 0.34, "colour_CIELAB": {"L*": 81, "a*": 4, "b*": -2, "C*": 4}, "sunlight_absorbed_by_an_opaque_piece_percent": 36, "daylight_through_a_10_nm_film_percent": 26, "width_of_hyperbolic_range_eV": 0.0, "absorption_of_a_small_sphere_in_water_um2_per_um3": {"400 to 700 nm": 19, "700 to 1350 nm": 5.1}, "mean_interband_ε2_from_800_to_2500_nm": 25}, "structure": {"cell": {"a": 4.244, "c": 11.997}, "sites": [["Ba", "2a", 0, 0, 0], ["Cu", "4e", 0, 0, 0.3564], ["Al", "4d", 0, 0.5, 0.25]], "relaxed_in": "r²SCAN", "starting_structure": "a calculated one from the Alexandria database"}, "ground_state": {"method": "r²SCAN", "program": "dft", "energy_above_hull_meV_per_atom": 111, "magnetic_order": "none"}, "notes_on_the_results": {"notes": ["The free electrons' plasma energy is 5.18 eV (5.8 across c and 3.7 along c). The plasmon is given for light polarised across c, where the crystal conducts best. With the transitions between bands, the lowest plasmon lies at 11.06 eV, where that polarisation's ε₁ rises through zero and ε₂, with the free electrons' part, is 0.74.", "Up to 8 eV, the mean ε₂ of the transitions between bands has a local peak of 37 at 1.0 eV. For light polarised across c, the ε₂ of the transitions between bands is already over 1 at 0.3 eV, the lowest energy that is looked at, so no onset is given. A clear window, in which it stays under 1 just above the plasmon, is looked for only where the plasmon lies under 5 eV.", "The absorption of a small sphere of it in water has no strong, clear peak between 0.5 and 5 eV, but rises to 113 μm² per μm³ by 5 eV. The sphere's plasmon needs ε₁ near −3.5 and a small ε₂.", "From 1.22 eV to 1.91 eV, ε₁ is negative for one polarisation and positive for another, and that is the widest of several such stretches. But to count as hyperbolic it has to be larger in size than ε₂ in both, and no such range is 0.05 eV wide. Within that stretch it comes nearest at 1.62 eV, where ε is −13 + 18i across c and 9.7 + 20i along c."]}, "run_times": {"this_property": ["r²SCAN single point with independent-particle optics (5 atoms, 576 k-points, 66 bands, k·p interpolation between the k-points): 29 s on 4 vCPUs (AMD EPYC)."]}}